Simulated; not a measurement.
{"formula": "YAuZn2", "space_group": "Cmcm", "property": "relaxed structure and formation energy", "method": {"name": "r²SCAN", "program": "our DFT code", "known_error": "On alloys and other crystals with few anions or none in our tests, it missed measured formation enthalpies by 0.05 eV per atom and volumes by 1.5% on average. Its competing phases and elements may have used any of our builds. Put on one zero, their energies agreed within 0.13 meV per atom in nine of ten, but about one magnetic run in fifty ended in another state."}, "notes": ["A learned potential took the relaxation's first steps, and DFT finished it. No distortion of lower symmetry was looked for, except any that an order of spins or orbitals brings, so the crystal may be unstable against one.", "The values with spin–orbit coupling rest on a further run, with no atom moved. All the others leave it out. In our tests on six compounds, our DFT code and VASP differed by 0.01 eV per atom on average in the coupling's effect on the formation energy.", "The hull is built from a list of measured and predicted phases of these elements, in the same method. Most of those were relaxed by a learned potential and then loosely by DFT, which in a few left the potential's cell as it was.", "In our tests the cohesive energies of 22 transition metals missed by 0.4 eV per atom on average, and a compound carries its elements' errors in proportion.", "The states at the Fermi level are averaged over about 0.1 eV.", "The formation energy is relative to hcp Y (ferromagnetic in r²SCAN, unlike the real metal; the moments lower that metal by about 40 meV per Y atom), fcc Au and hcp Zn."], "values": {"formation_energy_eV_per_atom": -0.587, "energy_above_hull_meV_per_atom": 13, "cohesive_energy_eV_per_atom": 3.21, "band_gap_eV": 0.0, "states_at_fermi_level_per_eV_per_atom": 0.59, "unenhanced_sommerfeld_coefficient_mJ_per_K2_per_mol_of_atoms": 1.4, "density_g_per_cm3": 9.22, "volume_Å3_per_atom": 18.77, "magnetic_order": "none", "formation_energy_with_spin_orbit_eV_per_atom": -0.608, "band_gap_with_spin_orbit_eV": 0.0, "states_at_fermi_level_with_spin_orbit_per_eV_per_atom": 0.57, "dimensions_of_bonding": 3, "is_polar": false, "nearest_neighbours_Å": {"Zn–Zn": 2.55, "Au–Zn": 2.7, "Y–Au": 2.94}, "neighbours": {"Y": "3 Au (1 at 2.94 and 2 at 3.02 Å) and 10 Zn (4 at 3.08, 2 at 3.13 and 4 at 3.33 Å)", "Au": "6 Zn (2 at 2.70 and 4 at 2.72 Å) and 3 Y (1 at 2.94 and 2 at 3.02 Å)", "Zn": "2 Zn at 2.55 and 2.56 Å, 3 Au (1 at 2.70 and 2 at 2.72 Å) and 5 Y (2 at 3.08, 1 at 3.13 and 2 at 3.33 Å)"}, "shortest_distances_of_other_pairs_Å": {"Y–Y": 3.82}, "lowest_mixture_of_other_formulas": [{"formula": "YAuZn", "space_group": "Pnma", "share_of_atoms": 0.489, "formation_energy_eV_per_atom": -0.749, "structure_is_by_analogy": true}, {"formula": "Y3Au4Zn7", "space_group": "C2/m", "share_of_atoms": 0.304, "formation_energy_eV_per_atom": -0.577, "structure_is_from": "Alexandria"}, {"formula": "Y2Zn17", "space_group": "R-3m", "share_of_atoms": 0.206, "formation_energy_eV_per_atom": -0.283, "structure_is_from": "the Materials Project"}], "energy_above_that_mixture_meV_per_atom": 13}, "structure": {"cell": {"a": 4.484, "b": 9.925, "c": 6.748}, "sites": [["Y", "4c", 0, 0.09, 0.25], ["Au", "4c", 0, 0.7934, 0.25], ["Zn", "8f", 0, 0.3782, 0.0602]], "relaxed_in": "r²SCAN", "before_relaxation": {"source": "a calculated one from the Alexandria database", "space_group": "Cmcm", "cell": {"a": 4.518, "b": 9.959, "c": 6.875}, "sites": [["Y", "4c", 0, 0.0886, 0.25], ["Au", "4c", 0, 0.7916, 0.25], ["Zn", "8f", 0, 0.3778, 0.0596]]}}, "notes_on_the_results": {"notes": ["Learned potentials relaxed some other structures of this formula and put them higher, and DFT didn't calculate them. The nearest is in space group Fm-3m, and is estimated to lie about 110 meV per atom higher.", "The relaxed crystal is itself among the listed phases, one from Alexandria.", "No lower state came from starting with parallel or opposed spins."]}, "run_times": {"relaxation_and_ground_state": ["The learned potential PET-MAD, first guess at the structure, which DFT may not use (8 atoms): 12 s on 4 vCPUs (AMD EPYC).", "Our DFT code, r²SCAN single point, 8 runs (8 atoms): from 10 s (320 k-points, light settings) to 26 s (600 k-points) on 4 vCPUs (AMD EPYC), summing to 2.4 min.", "Our DFT code, r²SCAN single point, 4 runs (16 atoms, spin-polarised, light settings): from 8 s (120 k-points) to 20 s (160 k-points) on 16 vCPUs (AMD EPYC), summing to 58 s.", "Our DFT code, r²SCAN relaxation (8 atoms, 240 k-points, 6 steps): 13 s on 16 vCPUs (AMD EPYC).", "Our DFT code, r²SCAN single point with band energies (8 atoms, 288 k-points, bands at 262 k-points): 9 s on 16 vCPUs (AMD EPYC).", "Our DFT code, r²SCAN single point with density of states (8 atoms, 144 k-points, 1,152-point k-mesh for the density of states): 12 s on 16 vCPUs (AMD EPYC).", "Our DFT code, r²SCAN+SOC single point with density of states (8 atoms, 144 k-points, 1,152-point k-mesh for the density of states): 21 s on 16 vCPUs (AMD EPYC).", "Together these used 40 vCPU-minutes."]}}